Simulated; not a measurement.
{"material": "amorphous SiO₂/largely crystalline HfO₂ with an oxide layer of 75% Zr and 25% Sc", "family": "dipole layers between amorphous silica and largely crystalline hafnia", "design": {"dopant": "Zr", "codopant": "Sc", "share": 25}, "added_cations_1e14_per_cm2": {"Sc": 1.81, "Zr": 5.44}, "method": "Learned potentials made this structure. NEP89 quenched the two films, and PET-MAD relaxed them, and then, with every mass set to 25 u, melted the middle of the stack at 5000 K, held it at 3200 K for 4.5 ps, cooled it to 1400 K in 9 ps and then to 100 K, and relaxed it. r²SCAN at 500 eV (PAW, Γ point, dipole correction) then relaxed it for up to 12 steps, towards 0.12 eV/Å. Atoms tagged 0 stayed where the potentials put them, and those tagged 2 moved as one body. The undoped stacks' and crystalline oxides' values were calculated beforehand in the DFT code, with the same PAW files. A threshold shift is the vacuum step of a blank, which is the same stack with a layer of HfO₂, less this stack's.", "check_against_measurements": "This method missed its check: for six elements, differences between mean shifts were 0.32 V off, where 0.25 was allowed and predicting no change gives 0.44. That supports a large change's direction, and not its size. The other quantities are unchecked. Measured with Sc alone, in other stacks: −0.05 V for a whole film of its oxide, with fixed charge taken out (Adachi et al., ECS Transactions 11(4), 157, 2007). No measured shift was compared for Zr.", "limits": "There is no silicon channel, gate metal or fixed charge, and the layer was put at the interface by hand. The potentials have no explicit long-range electrostatics. PET-MAD's energies favour large dipoles more than r²SCAN's do, so it probably exaggerates differences between layers. The slab's free faces can set its gap. The melt's height is fixed by an assumed volume for each oxide, which the added thickness mostly repeats.", "note": "This is one small glass. Its step scatters from glass to glass by 0.6 to 1.2 V, depending on the layer, so only the mean of many is a prediction. A state's shares are as the DFT code divides it among the atoms, and another division would give other shares.", "zero_of_the_shifts": "The blank only adds HfO₂ to HfO₂, which should shift nothing, yet its vacuum step lies 0.26 ± 0.05 V from that of the stack with no layer, for an unknown cause. So the zero of these shifts is unsure by about that much, and those from the blank were mostly more negative than the measured ones. This layer's mean shift is negative from the blank and positive from the stack with no layer, so the calculation doesn't show which way it moves a threshold.", "threshold_shift_of_all_cells_V": {"mean": -0.095, "standard_error": 0.066, "cells": 127, "mean_from_the_stack_with_no_layer": 0.167}, "r2SCAN": {"vacuum_step_hafnia_less_silica_eV": -1.529, "slab_gap_eV": 4.122, "highest_filled_state_shares": {"O": 0.95, "Si": 0.01, "Hf": 0.02, "Zr": 0.02, "Sc": 0.0}, "lowest_empty_state_shares": {"O": 0.36, "Si": 0.0, "Hf": 0.36, "Zr": 0.24, "Sc": 0.03}, "threshold_shift_V": -0.301, "largest_force_left_eV_per_angstrom": 0.08, "dopants": {"Sc": {"effective_coordination_number": 5.72, "oxygen_bond_angstrom": 2.105, "share_of_its_oxygens_on_Si": 0.25, "share_of_its_oxygens_on_Hf": 0.67}, "Zr": {"effective_coordination_number": 5.42, "oxygen_bond_angstrom": 2.091, "share_of_its_oxygens_on_Si": 0.34, "share_of_its_oxygens_on_Hf": 0.69}}, "Si_O_Si_bridges": 42, "oxygens_on_one_Si": 12, "O_O_bonds": 0}, "structure_from_the_learned_potentials": {"cell_angstrom": [10.5, 10.5, 29.0], "elements": "O O Si O O Si O O O O Si Si O Si O O Si Si Si O Si O O O Si Si O O O O Si Si O O O O Si O O O O O Si O Si Si O Si O O O O Si O O O O O O O O Si O Si Si Si O O Si O O O O O Hf O O O O O O Hf Hf Hf Hf O Hf Hf O O O O O O O Hf O Hf O O O O O O Hf O Hf Hf O O Hf O Hf O O O O O Hf Hf Hf O O Hf O O O Hf O O O Hf Hf O O Hf O O O O Hf Hf O O O O O O Zr O O Sc Zr O O O Zr Zr O O O O O Sc O Zr Zr", "tags": "10011100110111100111001010010100011010000001010000110001011001111111010121122121211112211111222221211221122211222122111111112222111221221211222211111111111111111111111", "positions_angstrom": [[6.957, 4.807, 11.358], [4.109, 6.675, 7.346], [1.584, 4.051, 7.869], [0.216, 1.058, 13.192], [6.933, 9.768, 16.345], [1.709, 4.894, 10.952], [2.352, 7.379, 5.592], [8.678, 5.124, 7.486], [3.855, 1.41, 10.371], [8.251, 3.75, 9.436], [1.629, 8.667, 6.313], [7.615, 4.974, 12.854], [3.473, 5.013, 13.67], [1.876, 9.161, 9.379], [6.495, 8.88, 12.153], [1.655, 8.47, 7.939], [7.398, 9.168, 8.402], [10.443, 7.582, 14.646], [7.254, 10.06, 11.371], [4.742, 2.668, 12.458], [3.836, 0.393, 6.171], [2.869, 3.189, 7.401], [5.116, 6.727, 12.478], [0.127, 3.354, 7.705], [3.649, 6.138, 12.526], [7.943, 5.652, 6.122], [7.91, 9.407, 5.302], [1.102, 8.574, 10.656], [6.96, 10.434, 7.482], [2.666, 7.43, 12.575], [5.672, 6.67, 7.765], [6.789, 10.482, 5.861], [5.194, 10.15, 5.621], [1.7, 0.303, 9.184], [2.992, 9.263, 14.659], [5.534, 3.272, 6.527], [1.192, 7.604, 11.959], [0.074, 8.82, 5.825], [6.182, 8.06, 8.461], [6.534, 6.389, 6.434], [7.602, 4.289, 5.25], [2.514, 9.981, 5.919], [3.943, 3.288, 6.171], [3.505, 9.318, 9.647], [9.007, 8.393, 6.028], [6.317, 7.583, 13.089], [3.984, 0.674, 7.776], [2.973, 6.073, 6.34], [8.116, 2.613, 7.152], [3.692, 1.853, 5.417], [1.556, 3.521, 15.029], [1.582, 4.368, 9.455], [9.042, 3.619, 8.0], [3.614, 4.779, 5.517], [7.008, 1.477, 5.216], [3.262, 5.389, 11.116], [8.846, 6.849, 5.475], [0.728, 6.144, 11.38], [7.914, 1.534, 13.94], [8.65, 8.45, 7.626], [5.913, 5.393, 8.734], [3.353, 0.416, 9.228], [8.652, 10.342, 12.109], [9.174, 0.652, 13.395], [5.208, 2.022, 11.018], [6.737, 4.353, 9.811], [9.141, 4.454, 12.985], [5.724, 3.091, 9.931], [7.038, 2.917, 5.986], [7.715, 9.616, 9.889], [1.665, 5.462, 7.091], [6.322, 0.879, 11.261], [0.507, 5.978, 23.777], [4.266, 2.713, 15.715], [2.78, 4.027, 19.544], [8.147, 7.719, 21.768], [5.427, 0.724, 21.963], [1.35, 4.815, 18.449], [8.191, 2.467, 23.723], [6.444, 1.067, 18.654], [0.501, 2.478, 23.782], [5.289, 6.063, 18.359], [2.786, 7.925, 19.547], [10.284, 5.889, 18.09], [1.242, 10.215, 14.5], [0.5, 9.48, 23.784], [6.899, 4.218, 23.35], [7.443, 7.775, 16.231], [8.793, 2.443, 20.143], [9.208, 2.884, 15.78], [6.697, 6.02, 19.82], [6.574, 3.799, 18.313], [8.147, 4.216, 21.765], [8.191, 9.464, 23.729], [5.426, 4.223, 21.96], [1.649, 7.729, 23.354], [0.176, 0.726, 21.966], [2.628, 1.008, 19.737], [2.897, 7.735, 21.768], [1.508, 2.489, 20.16], [5.389, 0.507, 14.115], [8.147, 0.715, 21.77], [5.426, 7.726, 21.962], [5.992, 8.027, 14.645], [2.38, 2.085, 16.134], [0.174, 7.728, 21.968], [4.311, 2.474, 22.249], [6.898, 7.719, 23.353], [1.171, 0.449, 16.404], [4.432, 0.283, 17.12], [1.647, 0.728, 23.358], [8.196, 5.963, 23.723], [9.562, 2.473, 22.252], [9.419, 9.389, 20.026], [5.75, 2.472, 23.777], [2.942, 9.48, 23.728], [9.315, 6.01, 20.0], [2.916, 2.223, 18.055], [5.083, 2.395, 17.724], [7.955, 7.815, 19.651], [7.917, 4.279, 19.746], [4.241, 2.402, 20.079], [4.009, 9.571, 20.071], [8.145, 0.582, 19.642], [2.898, 4.226, 21.764], [2.948, 5.978, 23.718], [2.945, 2.481, 23.726], [9.564, 5.972, 22.251], [9.062, 7.78, 17.789], [6.878, 9.48, 20.035], [4.203, 4.375, 18.058], [9.56, 9.475, 22.255], [6.896, 0.718, 23.355], [3.749, 6.027, 20.032], [5.754, 5.972, 23.774], [4.314, 5.975, 22.246], [9.435, 5.462, 16.162], [0.176, 4.223, 21.966], [6.527, 7.909, 18.139], [1.043, 7.505, 18.579], [1.652, 4.226, 23.352], [4.31, 9.476, 22.253], [5.749, 9.471, 23.781], [2.897, 0.732, 21.771], [1.488, 3.671, 12.008], [6.578, 5.914, 16.631], [9.037, 4.255, 18.162], [0.637, 8.482, 15.84], [10.254, 4.35, 14.624], [1.668, 9.859, 19.031], [6.862, 4.249, 14.129], [5.47, 9.648, 18.557], [2.852, 3.147, 13.308], [7.583, 6.593, 13.048], [9.439, 10.312, 14.828], [2.578, 1.296, 14.256], [4.763, 9.74, 15.308], [8.224, 0.9, 16.063], [4.064, 7.729, 18.067], [6.691, 2.319, 16.25], [0.385, 8.397, 13.206], [8.877, 7.717, 14.915], [9.19, 0.315, 17.808], [5.956, 2.382, 14.262], [0.612, 6.162, 14.378], [7.742, 4.163, 16.528], [0.203, 9.323, 17.761]]}, "structure_after_r2SCAN": {"cell_angstrom": [10.5, 10.5, 29.0], "elements": "O O Si O O Si O O O O Si Si O Si O O Si Si Si O Si O O O Si Si O O O O Si Si O O O O Si O O O O O Si O Si Si O Si O O O O Si O O O O O O O O Si O Si Si Si O O Si O O O O O Hf O O O O O O Hf Hf Hf Hf O Hf Hf O O O O O O O Hf O Hf O O O O O O Hf O Hf Hf O O Hf O Hf O O O O O Hf Hf Hf O O Hf O O O Hf O O O Hf Hf O O Hf O O O O Hf Hf O O O O O O Zr O O Sc Zr O O O Zr Zr O O O O O Sc O Zr Zr", "tags": "10011100110111100111001010010100011010000001010000110001011001111111010121122121211112211111222221211221122211222122111111112222111221221211222211111111111111111111111", "positions_angstrom": [[6.929, 4.813, 11.307], [4.109, 6.675, 7.346], [1.584, 4.051, 7.869], [0.396, 1.281, 12.969], [7.091, 10.016, 16.134], [1.748, 4.99, 10.925], [2.352, 7.379, 5.592], [8.678, 5.124, 7.486], [3.874, 1.465, 10.358], [8.278, 3.761, 9.44], [1.629, 8.667, 6.313], [7.756, 5.13, 12.682], [3.729, 5.385, 13.594], [1.821, 9.279, 9.313], [6.682, 9.126, 12.15], [1.655, 8.47, 7.939], [7.398, 9.168, 8.402], [10.611, 7.741, 14.423], [7.398, 10.243, 11.277], [4.898, 2.865, 12.306], [3.836, 0.393, 6.171], [2.869, 3.189, 7.401], [5.214, 7.028, 12.163], [0.127, 3.354, 7.705], [3.774, 6.382, 12.328], [7.943, 5.652, 6.122], [7.91, 9.407, 5.302], [0.957, 8.738, 10.531], [6.96, 10.434, 7.482], [2.751, 7.636, 12.258], [5.672, 6.67, 7.765], [6.789, 10.482, 5.861], [5.194, 10.15, 5.621], [1.687, 0.414, 9.083], [3.172, 9.466, 14.407], [5.534, 3.272, 6.527], [1.22, 7.748, 11.783], [0.074, 8.82, 5.825], [6.182, 8.06, 8.461], [6.534, 6.389, 6.434], [7.602, 4.289, 5.25], [2.514, 9.981, 5.919], [3.943, 3.288, 6.171], [3.431, 9.4, 9.675], [9.007, 8.393, 6.028], [6.431, 7.75, 12.91], [3.984, 0.674, 7.776], [2.973, 6.073, 6.34], [8.116, 2.613, 7.152], [3.692, 1.853, 5.417], [1.82, 3.741, 14.967], [1.611, 4.304, 9.486], [9.042, 3.619, 8.0], [3.614, 4.779, 5.517], [7.008, 1.477, 5.216], [3.328, 5.427, 11.057], [8.846, 6.849, 5.475], [0.794, 6.295, 11.16], [8.1, 1.757, 13.692], [8.65, 8.45, 7.626], [5.913, 5.393, 8.734], [3.333, 0.483, 9.222], [8.84, 10.589, 11.872], [9.362, 0.87, 13.168], [5.256, 2.101, 10.902], [6.756, 4.368, 9.757], [9.281, 4.626, 12.699], [5.739, 3.114, 9.762], [7.038, 2.917, 5.986], [7.786, 9.65, 9.843], [1.665, 5.462, 7.091], [6.417, 1.015, 11.14], [0.856, 6.251, 23.442], [4.47, 2.974, 15.337], [3.068, 4.286, 19.229], [8.496, 7.992, 21.433], [5.776, 0.997, 21.628], [1.65, 5.111, 18.181], [8.54, 2.74, 23.387], [6.78, 1.355, 18.322], [0.85, 2.751, 23.447], [5.566, 6.341, 18.082], [3.092, 8.215, 19.203], [10.586, 6.145, 17.734], [1.429, 10.415, 14.237], [0.849, 9.754, 23.448], [7.248, 4.491, 23.015], [7.651, 8.041, 15.981], [9.136, 2.716, 19.806], [9.456, 3.076, 15.476], [7.011, 6.273, 19.523], [6.892, 4.047, 18.005], [8.496, 4.489, 21.429], [8.54, 9.737, 23.393], [5.775, 4.496, 21.625], [1.998, 8.002, 23.019], [0.525, 0.999, 21.631], [2.979, 1.257, 19.414], [3.246, 8.008, 21.432], [1.855, 2.734, 19.887], [5.586, 0.686, 13.929], [8.496, 0.988, 21.435], [5.775, 8.0, 21.627], [6.109, 8.152, 14.479], [2.637, 2.205, 15.912], [0.523, 8.001, 21.632], [4.66, 2.747, 21.914], [7.246, 7.992, 23.018], [1.391, 0.606, 16.16], [4.607, 0.599, 16.871], [1.996, 1.001, 23.022], [8.545, 6.236, 23.388], [9.911, 2.746, 21.916], [9.762, 9.655, 19.676], [6.099, 2.745, 23.442], [3.291, 9.753, 23.392], [9.633, 6.278, 19.669], [3.179, 2.555, 17.782], [5.368, 2.698, 17.443], [8.25, 8.052, 19.344], [8.244, 4.546, 19.412], [4.599, 2.656, 19.73], [4.348, 9.841, 19.739], [8.472, 0.86, 19.323], [3.247, 4.5, 21.429], [3.296, 6.252, 23.383], [3.294, 2.755, 23.39], [9.913, 6.246, 21.916], [9.306, 8.009, 17.487], [7.22, 9.766, 19.719], [4.514, 4.638, 17.75], [9.909, 9.748, 21.919], [7.245, 0.992, 23.019], [4.092, 6.314, 19.708], [6.103, 6.245, 23.439], [4.663, 6.248, 21.91], [9.78, 5.646, 15.794], [0.525, 4.496, 21.631], [6.768, 8.163, 17.902], [1.319, 7.77, 18.306], [2.001, 4.499, 23.017], [4.659, 9.749, 21.917], [6.098, 9.745, 23.445], [3.246, 1.006, 21.435], [1.523, 3.982, 12.209], [6.892, 6.175, 16.388], [9.341, 4.538, 17.824], [0.811, 8.63, 15.608], [10.552, 4.485, 14.24], [1.992, 10.114, 18.736], [7.096, 4.469, 14.034], [5.826, 9.965, 18.238], [3.155, 3.492, 13.296], [7.68, 6.75, 12.786], [9.604, 10.52, 14.596], [2.747, 1.518, 14.002], [4.928, 9.922, 15.098], [8.44, 1.162, 15.825], [4.314, 7.985, 17.694], [6.914, 2.576, 15.968], [0.511, 8.618, 13.025], [9.035, 7.882, 14.635], [9.46, 0.569, 17.5], [6.172, 2.557, 14.015], [0.802, 6.36, 13.985], [8.017, 4.427, 16.183], [0.467, 9.559, 17.527]]}, "run_times": ["melt and quench of 2 cells with the learned potential PET-MAD, 64 runs (167 atoms): 2,352 to 5,204 s each on 4 vCPUs (AMD EPYC, Intel Xeon).", "r²SCAN relaxation, 128 runs (167 atoms): 99 to 1,208 s each on 16 vCPUs (AMD EPYC, Intel Xeon).", "HSE06 single point, 4 runs (167 atoms): 460 to 646 s each on 16 vCPUs (AMD EPYC)."]}